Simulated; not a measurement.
{"subject": "Segregation of S in place of Ir to the Σ5 (310)[001] symmetric tilt boundary of IrAl (CsCl type)", "series": ["Guests in place of Ir at the Σ5 (310)[001] symmetric tilt boundary of IrAl (CsCl type), in which the guest changes", "S in place of Ir at the grain boundaries of IrAl (CsCl type), in which the boundary changes"], "method": "Plane-wave PAW r²SCAN, at a cutoff of 570 eV, with no spin–orbit coupling, zero-point energy or entropy. The periodic cell has 156 sites and one guest for every 0.85 nm² of the boundary, 9.0 Å from its images. Its size is fixed, and its second boundary, whose atoms are held, is 12.8 Å away. The learned potential PET-MAD proposed forms at the boundary from 31 starts. r²SCAN relaxed 5 of those forms, mostly the likeliest to be lowest. The perfect crystal, in a cell of 128 sites, was searched likewise. Throughout, the perfect crystal included, the guest replaces one Ir atom. It may prefer another sort of site, which isn't compared here. A guest beside a vacancy wasn't tried, and a large one may lie lower there. Relaxations ran to 0.015 eV/Å, looser than the program's default, on 4 k-points with a Gaussian smearing of 0.25 eV. Each energy is a single point on 26 k-points, at a smearing of 0.15 eV, with a search for lower electronic states, extrapolated to no smearing. In those the program solves a few k-points and interpolates to the rest, which isn't its default, and the search's trials take a coarser mesh. The other cells' meshes are about as dense. The other methods are such single points on r²SCAN's lowest structures, scaled to their own volume of IrAl: PBEsol (330 eV, lengths × 0.9984) and RPBE (330 eV, lengths × 1.0128). Neighbours are an element's atoms up to 1.25 times as far as its nearest. A segregation energy is a form's energy less that of the guest's lowest form in the perfect crystal, so a negative one means that the boundary binds it. The perfect crystal's lowest form was also relaxed in r²SCAN in a cell of 432 sites. That changes its lowest energy by -0.23 eV in r²SCAN, and the segregation energies count from there. PBEsol and RPBE take r²SCAN's change. Whether the guest would dissolve or precipitate isn't tested.", "known_errors": "In our tests on 6 cases in conducting compounds, twice the area moved the lowest segregation energy by 0.03 eV on average (3% of the mean size, and at most 0.05 eV), and the change in the work of separation by 0.02 eV on average (2% of the mean size, and at most 0.03 eV). Harder searches on other potentials found a form over 0.05 eV lower, in the bulk or at the boundary, in 1 of 20 random cases, and on the faces in 1 of 20. The wider cells were of NiAl, RuAl and TiN, the searches were in those, ZrN and TaN, and neither had a silicide or an antisite. Perfect IrAl is barely stable against vacancies, and in r²SCAN slightly unstable. ", "lab_check": "Too few measurements could be compared to pass or fail our segregation energies in conducting compounds. Against the only one, a loosely measured free energy in NiAl, r²SCAN bound the guest too strongly, by 438% of the measured size.", "clean_boundary": {"method": "r²SCAN", "crystal": "CsCl type", "sigma": 5, "disorientation_deg": 36.87, "energy_J_m2": 1.369, "excess_volume_A": 0.5, "work_of_separation_J_m2": 3.67, "roomiest_hole_radius_A": 2.25, "roomiest_hole_radius_in_the_bulk_A": 1.67, "repeat_in_coincidence_cells": 1, "found_by": "A search of 1,011 trials on interatomic potentials, ranked by the learned PET-MAD, varied the grains' slide, the boundary's number of atoms and its repeat, at the crystal's composition. r²SCAN relaxed the lowest candidates, and this is the lowest of those that ended soundly, or the simplest that ties with it."}, "in_the_perfect_crystal": [{"form": "in place of Ir", "r²SCAN": {"site_without_the_guest": {"neighbours": "8 Al at a mean 2.59 Å and 6 Ir at a mean 2.99 Å", "Voronoi_volume_A3": 13.4}, "guest_off_that_site_A": 0.62, "guest_to_neighbours_A": {"Al": [2.34, 2.35, 2.36, 2.36, 2.9, 2.91, 2.91, 2.92], "Ir": [2.46]}, "guest_Voronoi_volume_A3": 13.2, "largest_move_of_the_host_A": 0.08, "guest_Bader_charge_e": -1.55}}], "at_the_boundary": [{"form": "in place of Ir, on the plane (the roomiest site)", "such_places_per_nm2": 3.53, "r²SCAN": {"site_without_the_guest": {"neighbours": "8 Al at a mean 2.67 Å and 6 Ir at a mean 3.16 Å", "Voronoi_volume_A3": 15.3}, "guest_off_that_site_A": 1.18, "guest_to_neighbours_A": {"Ir": [2.36, 2.37, 2.46], "Al": [2.53, 2.53, 2.76, 2.76]}, "guest_Voronoi_volume_A3": 16.2, "largest_move_of_the_host_A": 0.48, "guest_Bader_charge_e": -0.83, "segregation_energy_eV": -1.89}}, {"form": "in place of Ir, 1.3 Å from the plane", "such_places_per_nm2": 7.06, "r²SCAN": {"site_without_the_guest": {"neighbours": "8 Al at a mean 2.62 Å and 5 Ir at a mean 2.99 Å", "Voronoi_volume_A3": 14.1}, "guest_off_that_site_A": 1.21, "guest_to_neighbours_A": {"Al": [2.19, 2.22, 2.65], "Ir": [2.39]}, "guest_Voronoi_volume_A3": 15.7, "largest_move_of_the_host_A": 0.46, "guest_Bader_charge_e": -1.48, "segregation_energy_eV": -1.75}}, {"form": "in place of Ir, 0.9 Å from the plane", "such_places_per_nm2": 7.06, "r²SCAN": {"site_without_the_guest": {"neighbours": "6 Al at a mean 2.58 Å and 5 Ir at a mean 2.88 Å", "Voronoi_volume_A3": 14.6}, "guest_off_that_site_A": 0.71, "guest_to_neighbours_A": {"Ir": [2.27, 2.48], "Al": [2.32, 2.64, 2.7, 2.77]}, "guest_Voronoi_volume_A3": 15.4, "largest_move_of_the_host_A": 0.15, "guest_Bader_charge_e": -1.02, "segregation_energy_eV": -1.59}}, {"form": "in place of Ir, 3.0 Å from the plane (the tightest site)", "such_places_per_nm2": 7.06, "r²SCAN": {"site_without_the_guest": {"neighbours": "8 Al at a mean 2.60 Å and 6 Ir at a mean 3.02 Å", "Voronoi_volume_A3": 13.6}, "guest_off_that_site_A": 0.97, "guest_to_neighbours_A": {"Al": [2.27, 2.31, 2.56, 2.8], "Ir": [2.42, 2.45]}, "guest_Voronoi_volume_A3": 13.9, "largest_move_of_the_host_A": 0.58, "guest_Bader_charge_e": -1.38, "segregation_energy_eV": -0.71}}], "lowest_form": {"segregation_energy_eV": {"r²SCAN": -1.89, "PBEsol": -1.69, "RPBE": -1.55}, "agreement": "The methods agree on the sign. In r²SCAN, PBEsol and RPBE the boundary binds the guest. They span 0.34 eV, or 18% of the largest."}, "cohesion": {"method": "The cell is parted at the weakest cut that was found for the clean boundary (others may be as weak) by 13 Å of vacuum, with a dipole correction, and relaxed. The change in the work of separation is the guest's energy on the faces less that in its lowest form at the boundary (Rice and Wang's measure), so a positive one strengthens it and a negative one embrittles it. This is ideal brittle parting, with no plasticity, and it matters only as far as the guest gathers there. r²SCAN relaxed 4 of the potential's forms on the faces.", "lab_check": "Too few measurements could be compared to pass or fail our changes to cohesion in conducting compounds. r²SCAN had the right sign for 0 of 2 guests that mechanical tests find to strengthen NiAl's boundaries, or for 2 of 2 with the guest left where the cut finds it. No other compound was checked.", "doubts": ["Some of these results are doubtful; see the notes after them."], "with_the_guest_in_its_lowest_form_on_or_just_under_either_face": {"form": "1.0 Å beyond the outermost plane of a face that ends in Al, with one Ir site left empty 2.1 Å away", "r²SCAN": {"site_without_the_guest": {"neighbours": "6 Al at a mean 2.53 Å and 4 Ir at a mean 2.97 Å"}, "guest_off_that_site_A": 2.14, "guest_to_neighbours_A": {"Al": [2.26, 2.39], "Ir": [2.53]}, "largest_move_of_the_host_A": 1.07, "guest_Bader_charge_e": -1.32, "change_in_work_function_eV": 0.05, "segregation_energy_eV": -4.0}, "change_in_work_of_separation_eV_per_guest": {"r²SCAN": -2.11, "PBEsol": -1.76, "RPBE": -2.03}, "at_this_coverage": {"r²SCAN": {"J_m2": -0.4, "percent_of_the_clean_work": -10.8}}, "agreement": "The methods agree on the sign. In r²SCAN, PBEsol and RPBE it lowers the work of this parting, which may not be the easiest. They span 0.35 eV, or 17% of the largest."}, "with_the_guest_left_where_that_cut_finds_it": "the same form", "notes_on_the_results": {"doubts": ["A form on the faces that relaxed about 0.4 eV lower isn't counted, since in it the guest and another defect lie apart."]}}, "structure": {"about": "The lowest form at the boundary, relaxed in r²SCAN, in Å, from the guest outwards. The boundary is normal to z.", "cell": [[8.981, 0.0, 0.0], [0.0, 9.467, 0.0], [0.0, 0.0, 25.613]], "atoms": "S 0.00 0.00 0.00; Ir -0.28 1.93 -1.33; Ir -0.28 1.93 1.34; Ir 2.33 -0.78 0.00; Al 1.22 -0.02 -2.22; Al 1.22 -0.02 2.22; Al -1.86 -0.06 -2.04; Al -1.86 -0.06 2.04; Al 1.20 -2.82 -1.32; Al 1.20 -2.82 1.32; Ir 2.67 1.92 -1.31; Ir 2.67 1.92 1.31; Al -1.89 -2.83 1.31; Al -1.89 -2.83 -1.31; Ir -0.35 -1.92 -3.13; Ir -0.35 -1.92 3.13; Ir -3.51 -1.17 0.00; Al 1.18 3.79 0.00; Ir -3.31 1.87 -1.29; Ir -3.31 1.88 1.30; Al -1.82 3.74 0.00; Ir -0.34 0.88 -4.08; Ir -0.34 0.88 4.08; Al 1.18 2.82 -3.12; Al 1.18 2.82 3.12; Al -1.83 2.80 -3.09; Al -1.83 2.80 3.10; Ir 2.67 -1.93 3.17; Ir 2.67 -1.93 -3.17; Al 4.13 -0.04 -1.98; Al 4.14 -0.03 1.98; Ir -3.35 -1.92 3.14; Ir -3.35 -1.92 -3.13; Ir 2.68 0.87 -4.10; Ir 2.68 0.87 4.11; Ir -0.34 4.73 -2.05; Ir -0.34 4.73 2.05; Al 4.13 -2.85 1.32; Al 4.13 -2.86 -1.32; Al 1.15 -1.02 -5.03; Al 1.15 -1.02 5.03; Ir -3.33 0.86 -4.08; Ir -3.33 0.87 4.09; Al -1.83 -1.02 -5.01; Al -1.83 -1.02 5.01; Al 4.16 3.76 0.00; Al 1.15 -3.87 -4.01; Al 1.15 -3.87 4.02; Ir 2.68 4.70 -2.10; Ir 2.68 4.71 2.10; Al -1.82 -3.88 -4.01; Al -1.82 -3.87 4.01; Al 4.17 2.77 -3.10; Al 4.17 2.77 3.10; Ir -3.33 4.67 -2.12; Ir -3.33 4.68 2.12; Ir -0.33 3.71 -5.01; Ir -0.33 3.71 5.01; Al 1.16 1.80 -5.94; Al 1.16 1.80 5.95; Al -1.83 1.80 -5.94; Al -1.83 1.80 5.94; Al 4.16 -1.01 -5.03; Al 4.16 -1.01 5.03; Ir -0.33 -2.94 -5.95; Ir -0.33 -2.94 5.95; Ir 2.67 3.71 -5.02; Ir 2.67 3.71 5.02; Ir -0.33 -0.10 -6.92; Ir -0.33 -0.10 6.92; Al 4.16 -3.89 -4.03; Al 4.16 -3.89 4.03; Ir -3.32 3.71 -5.02; Ir -3.32 3.71 5.02; Ir 2.66 -2.94 -5.95; Ir 2.66 -2.94 5.95; Ir -3.32 -2.93 -5.93; Ir -3.32 -2.93 5.93; Ir 2.66 -0.11 -6.93; Ir 2.66 -0.11 6.93; Al 4.17 1.80 -5.96; Al 4.17 1.80 5.96; Ir -3.32 -0.11 -6.93; Ir -3.32 -0.11 6.93; Al 1.16 -2.03 -7.84; Al 1.16 -2.03 7.84; Ir -0.33 2.73 -7.83; Ir -0.33 2.73 7.83; Al -1.83 -2.03 -7.84; Al -1.83 -2.03 7.84; Al 1.16 4.64 -6.91; Al 1.16 4.64 6.91; Al -1.83 4.64 -6.91; Al -1.83 4.64 6.91; Ir 2.66 2.73 -7.83; Ir 2.66 2.73 7.83; Ir -3.32 2.73 -7.83; Ir -3.32 2.73 7.84; Al 1.16 0.84 -8.82; Al 1.16 0.84 8.82; Al -1.83 0.84 -8.83; Al -1.83 0.85 8.83; Al 4.16 -2.03 -7.84; Al 4.16 -2.03 7.84; Al 4.16 4.64 -6.91; Al 4.16 4.64 6.91; Ir -0.33 -3.90 -8.78; Ir -0.33 -3.90 8.78; Al 4.16 0.84 -8.82; Al 4.16 0.84 8.83; Ir -0.33 -1.12 -9.73; Ir -0.33 -1.12 9.73; Ir 2.66 -3.90 -8.78; Ir 2.66 -3.90 8.78; Ir 2.66 -1.12 -9.74; Ir 2.66 -1.12 9.74; Ir -3.33 -3.89 -8.77; Ir -3.33 -3.89 8.77; Ir -3.33 -1.13 -9.74; Ir -3.33 -1.13 9.74; Al 1.16 3.66 -9.73; Al 1.16 3.66 9.73; Al -1.83 3.66 -9.73; Al -1.83 3.66 9.74; Ir -0.33 1.74 -10.72; Ir -0.33 1.74 10.73; Ir 2.66 1.74 -10.72; Ir 2.66 1.74 10.72; Al 4.16 3.66 -9.73; Al 4.16 3.66 9.73; Al 1.16 -3.01 -10.85; Al 1.16 -3.01 10.85; Ir -3.33 1.74 -10.72; Ir -3.33 1.74 10.72; Al -1.83 -3.01 -10.85; Al -1.83 -3.01 10.85; Al 1.16 -0.16 -11.51; Al 1.16 -0.16 11.51; Al -1.83 -0.16 -11.51; Al -1.83 -0.16 11.51; Al 4.16 -3.01 -10.85; Al 4.16 -3.01 10.85; Al 4.16 -0.16 -11.51; Al 4.16 -0.16 11.51; Ir -0.33 4.53 -11.52; Ir -0.33 4.53 11.52; Ir 2.66 4.53 -11.52; Ir 2.66 4.53 11.52; Ir -3.33 4.53 -11.52; Ir -3.33 4.53 11.52; Ir -0.33 -1.90 -12.81; Al 1.16 2.67 -12.81; Al -1.83 2.67 -12.81; Ir 2.66 -1.90 -12.81; Ir -3.33 -1.90 -12.81; Al 4.16 2.67 -12.81"}, "run_times": ["relaxations with the learned potential PET-MAD, which propose the guest's sites, 3 runs (128 to 156 atoms): 58 to 265 s each on 16 vCPUs (AMD EPYC).", "r²SCAN relaxation, 12 runs (128 to 156 atoms): 102 to 556 s each on 8 vCPUs (AMD EPYC).", "r²SCAN single point, with a search for lower electronic states, in the DFT code, 8 runs (128 to 156 atoms): 34 to 68 s each on one H200.", "r²SCAN single point, with a search for lower electronic states, in the DFT code, 2 runs (128 atoms): 296 to 322 s each on 16 vCPUs (AMD EPYC).", "PBEsol stresses of the perfect crystal, for its lattice, in the DFT code (2 atoms): 8 s on 16 vCPUs (AMD EPYC).", "PBEsol single point, with a search for lower electronic states, in the DFT code, 4 runs (128 to 156 atoms): 16 to 28 s each on one H200.", "RPBE stresses of the perfect crystal, for its lattice, in the DFT code (2 atoms): 8 s on 16 vCPUs (AMD EPYC).", "RPBE single point, with a search for lower electronic states, in the DFT code, 5 runs (128 to 156 atoms): 18 to 29 s each on one H200.", "PBEsol single point, with a search for lower electronic states, in the DFT code (156 atoms): 258 s on 16 vCPUs (AMD EPYC).", "RPBE single point, with a search for lower electronic states, in the DFT code (156 atoms): 288 s on 16 vCPUs (AMD EPYC).", "r²SCAN relaxation (156 atoms): 204 s on 16 vCPUs (AMD EPYC).", "r²SCAN relaxation, 5 runs (156 atoms): 20 to 23 s each on one H200.", "PBEsol single point, with a search for lower electronic states, in the DFT code (156 atoms): 28 s on one H100.", "r²SCAN single point, with a search for lower electronic states, in the DFT code, 3 runs (128 to 432 atoms): 36 to 110 s each on one H100.", "r²SCAN relaxation (432 atoms): 26 s on one H100."]}